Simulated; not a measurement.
{"formula": "Cu2ZnGa", "space_group": "Pmmn", "property": "relaxed structure and formation energy", "method": {"name": "r²SCAN", "program": "dft", "known_error": "On alloys and other crystals with few anions or none in our tests, it missed measured formation enthalpies by 0.05 eV per atom and volumes by 1.5% on average. Its competing phases and elements may have used one too. Put on one zero, their energies agreed within 0.13 meV per atom in nine of ten, but about one magnetic run in fifty ended in another state."}, "notes": ["A learned potential took the relaxation's first steps, and DFT finished it. No distortion of lower symmetry was looked for, except any that an order of spins or orbitals brings, so the crystal may be unstable against one.", "The hull is built from a list of measured and predicted phases of these elements, in the same method. Most of those were relaxed by a learned potential and then loosely by DFT, which in a few left the potential's cell as it was.", "In our tests the cohesive energies of 22 transition metals missed by 0.4 eV per atom on average, and a compound carries its elements' errors in proportion.", "The states at the Fermi level are averaged over about 0.1 eV.", "The formation energy is relative to fcc Cu, hcp Zn and α-Ga.", "Our list of phases has no other structure of this formula, so none was compared."], "structure": {"origin_choice": 2, "cell": {"a": 4.203, "b": 5.388, "c": 4.52}, "sites": [["Cu", "4e", 0.25, 0.0007, 0.1738], ["Zn", "2a", 0.25, 0.25, 0.6834], ["Ga", "2b", 0.25, 0.75, 0.6873]], "relaxed_in": "r²SCAN", "before_relaxation": {"source": "a calculated one from the Alexandria database", "space_group": "Pmmn", "origin_choice": 2, "cell": {"a": 4.244, "b": 5.553, "c": 4.54}, "sites": [["Cu", "4e", 0.25, 0.0015, 0.1753], ["Zn", "2a", 0.25, 0.25, 0.685], ["Ga", "2b", 0.25, 0.75, 0.6881]]}}, "values": {"formation_energy_eV_per_atom": -0.099, "energy_above_hull_meV_per_atom": 23, "cohesive_energy_eV_per_atom": 3.12, "band_gap_eV": 0.0, "states_at_fermi_level_per_eV_per_atom": 0.22, "unenhanced_sommerfeld_coefficient_mJ_per_K2_per_mol_of_atoms": 0.51, "density_g_per_cm3": 8.51, "volume_Å3_per_atom": 12.79, "magnetic_order": "none", "dimensions_of_bonding": 3, "is_polar": false, "nearest_neighbours_Å": {"Cu–Ga": 2.57, "Cu–Zn": 2.58}, "neighbours": {"Cu": "4 Ga (2 at 2.57, 1 at 2.58 and 1 at 2.68 Å), 4 Zn (2 at 2.58, 1 at 2.59 and 1 at 2.67 Å) and 4 Cu (2 at 2.62, 1 at 2.69 and 1 at 2.70 Å) [anticuboctahedron]", "Zn": "8 Cu (4 at 2.58, 2 at 2.59 and 2 at 2.67 Å) and 4 Ga at 2.69 Å [anticuboctahedron]", "Ga": "8 Cu (4 at 2.57, 2 at 2.58 and 2 at 2.68 Å) and 4 Zn at 2.69 Å [anticuboctahedron]"}, "shortest_distances_of_other_pairs_Å": {"Zn–Zn": 3.8, "Ga–Ga": 3.81}, "lowest_mixture_of_other_formulas": [{"formula": "Cu10Ga7", "space_group": "C2/m", "share_of_atoms": 0.563, "formation_energy_eV_per_atom": -0.121, "structure_is_by_analogy": true}, {"formula": "Cu5Zn8", "space_group": "I-43m", "share_of_atoms": 0.392, "formation_energy_eV_per_atom": -0.126, "structure_is_from": "the Materials Project"}, {"formula": "Cu2ZnGa2", "space_group": "P-3m1", "share_of_atoms": 0.045, "formation_energy_eV_per_atom": -0.12, "structure_is_by_analogy": true}], "energy_above_that_mixture_meV_per_atom": 23}, "notes_on_the_results": {"notes": ["The relaxed crystal is itself among the listed phases, one from Alexandria.", "No lower state came from starting with parallel spins."]}, "run_times": {"relaxation_and_ground_state": ["The learned potential PET-MAD, first guess at the structure, which DFT may not use (8 atoms): 12 s on 4 vCPUs (AMD EPYC).", "r²SCAN single point, 5 runs (8 atoms): from 10 s (300 k-points, light settings) to 20 s (300 k-points, spin-polarised, light settings) on 4 vCPUs (AMD EPYC), summing to 80 s.", "r²SCAN relaxation, 2 runs (8 atoms): 10 s (360 k-points, 5 steps) and 13 s (864 k-points, 4 steps) on 16 vCPUs (AMD EPYC).", "r²SCAN single point with band energies (8 atoms, 420 k-points, bands at 360 k-points): 13 s on 16 vCPUs (AMD EPYC).", "Together these used 16 vCPU-minutes."]}}